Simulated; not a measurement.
{"formula": "C22H24S2", "space_group": "P-1", "property": "refractive index and optical absorption", "method": {"name": "r²SCAN+rVV10 by independent particles, moved to HSE06's gap, without excitons, local fields, phonons or spin–orbit coupling", "program": "dft", "known_error": "In our tests on three crystals of molecules or rare-gas atoms the refractive index was 6 to 9% too high, partly because their relaxed cells are denser than the measured ones."}, "notes": ["Local fields, which are strong in a molecule or a molecular ion, would lower the index most along its bonds, and can halve the birefringence.", "The onsets rest on HSE06's gap, which is too narrow in such crystals, and leave out excitons, which lower a real edge and so take back much of that error, or reverse it. In our two tests, that gap lay 0.3 and 0.4 eV above the measured edge of absorption.", "Coordinates of k are in the reciprocal axes of the conventional cell.", "The remaining notes are on the crystal's structure and ground state.", "In a crystal of molecules, the gap in r²SCAN+rVV10 was typically 35 to 45% narrower than by G₀W₀ in our tests."], "structure": {"cell": {"a": 4.435, "b": 7.508, "c": 13.324, "alpha": 88.09, "beta": 81.08, "gamma": 82.51}, "sites": [["C", "2i", 0.0066, 0.1677, 0.1193], ["C", "2i", 0.0439, 0.5012, 0.2035], ["C", "2i", 0.1493, 0.6151, 0.7472], ["C", "2i", 0.1723, 0.7816, 0.7886], ["C", "2i", 0.2067, 0.03, 0.6584], ["C", "2i", 0.2021, 0.2836, 0.0693], ["C", "2i", 0.2245, 0.2919, 0.5337], ["C", "2i", 0.2224, 0.4527, 0.1101], ["C", "2i", 0.3751, 0.9084, 0.732], ["C", "2i", 0.3978, 0.1693, 0.6048], ["C", "2i", 0.4331, 0.5462, 0.0434], ["H", "2i", -0.007, 0.0386, 0.0873], ["H", "2i", -0.0083, 0.0971, 0.7004], ["H", "2i", 0.0205, 0.3696, 0.5754], ["H", "2i", 0.0558, 0.6304, 0.2359], ["H", "2i", 0.1374, 0.947, 0.6019], ["H", "2i", 0.1471, 0.2145, 0.4767], ["H", "2i", 0.2904, 0.577, 0.6751], ["H", "2i", 0.3681, 0.3869, 0.493], ["H", "2i", 0.4527, 0.9921, 0.7861], ["H", "2i", 0.39, 0.8993, 0.4377], ["H", "2i", 0.4699, 0.2498, 0.662], ["H", "2i", 0.4184, 0.1674, 0.3097], ["S", "2i", 0.4421, 0.2452, 0.9531]], "relaxed_in": "r²SCAN+rVV10", "starting_structure": "a measured one from the Crystallography Open Database"}, "values": {"refractive_index_at_long_wavelengths": 1.88, "electronic_permittivity": 3.54, "refractive_index_at_589_nm": 1.98, "refractive_index_at_589_nm_by_polarisation": {"at 39° from a": 1.61, "at 28° from b": 1.98, "at 51° from c": 2.28}, "birefringence_at_long_wavelengths": 0.521, "birefringence_at_589_nm": 0.668, "abbe_number": 10, "onset_of_direct_absorption_at_1_per_μm_eV": 3.36, "onset_above_band_gap_eV": 0.0, "onset_of_direct_absorption_at_10_per_μm_eV": 3.37, "direct_absorption_at_589_nm_per_μm": 0, "efficiency_of_an_ideal_solar_cell_0.5_μm_thick_by_direct_absorption_percent": 1.8}, "ground_state": {"method": "r²SCAN+rVV10", "program": "dft", "energy_above_hull_meV_per_atom": 94, "magnetic_order": "none"}, "notes_on_the_results": {"notes": ["Every transition is moved up by 0.57 eV, which makes the least direct gap 3.36 eV, as in HSE06. That is also its band gap.", "The transition across r²SCAN+rVV10's least direct gap, at the zone-boundary point k = (0.5, 0.5, 0.5), is allowed: its Kane energy 2|p|²/m is 2.45 eV, as a mean over polarisations.", "Some polarisation reaches 1 per μm at 3.36 eV, and at 4.31 eV all of them do, a spread of 0.95 eV. The first polarisation lies at 43° from a and the last at 40° from a, 60° apart. In between, the strongest absorption falls back to 0.00 per μm, at 3.90 eV.", "Up to 10 eV, the mean ε₂, smoothed by 0.1 eV, has 5 peaks, of which the lowest in energy and the most prominent are 3.5 at 3.6 eV, 3.9 at 4.4 eV, 2.6 at 5.2 eV and 2.1 at 5.6 eV.", "The remaining notes are on the crystal's structure and ground state.", "Its volume ends 8% smaller than in the measured structure from which it began. The calculation leaves out thermal and zero-point expansion."]}, "run_times": {"this_property": ["HSE06 single point with band energies (48 atoms, 24 k-points, bands at 4 k-points): 32 s on 32 vCPUs (AMD EPYC).", "r²SCAN+rVV10 single point with independent-particle optics (48 atoms, 48 k-points, 12-point k-mesh for the optics, 172 bands, k·p interpolation between the k-points): 30 s on 16 vCPUs (AMD EPYC).", "r²SCAN+rVV10 single point with independent-particle optics (48 atoms, 48 k-points, 1 k-point for the optics, 66 empty bands): 26 s on 16 vCPUs (AMD EPYC).", "Together these used 32 vCPU-minutes."]}}